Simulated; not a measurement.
{"material": "amorphous Hf₅₅Nb₄₅ oxide", "family": "amorphous high-κ oxides", "design": {"base": "Hf", "second": "Nb", "second_percent": 45, "third": null, "third_percent": 0, "fourth": null, "fourth_percent": 0, "nitrogen": 0}, "nominal_atomic_percent": {"Hf": 17.05, "Nb": 13.95, "O": 68.99}, "method": "The learned potential PET-MAD-S 1.6 cooled 6 melts of about 100 atoms (starting temperature 4300 to 4400 K) at 94 to 98 K/ps, with its pressure corrected to DFT's, to 45% of their starting temperature, and then to 300 K in a few ps. r²SCAN+rVV10 then relaxed each glass's atoms and volume at 0 K. Springs kept the hot anions from pairing. So fast a quench leaves more disorder than a real glass has, and the composition may really crystallise or unmix. VASP then calculated the cells in r²SCAN+rVV10 at one k-point, without spin. A cell counts as relaxed if no force is over 0.15 eV/Å. A learned potential proposes how the ions follow a strain or a field, and directions in which it slides are pinned. That can leave one cell's modulus a fifth too high. The moduli are Voigt's averages, an upper bound. Neighbours are counted within 1.32 times the cation's usual distance to its three nearest anions, and their means are over the cations. The mean bond length averages each kind of bond's median. The formation energy is from the elements' crystals and molecules, whose runs had their own cutoff and k-meshes, with no correction. The electrons' responses are plain r²SCAN's. The spectrum is of independent electrons on a finer mesh, with the empty bands raised by HSE06's shift. Tauc's line is fitted where α is 30,000 to 200,000 per cm, and no gap is given where it ends well below the cells' lowest transitions. The index is at 633 nm, from ε∞ in a finite field, with that spectrum's dispersion.", "check_against_measurements": {"summary": "Against measurements on dense films and bulk glasses of oxides and oxynitrides, this method's mean error, and its root-mean-square error in a change, were: density 1% low and 5% (45 cases); Young's modulus 18% low and 21% (29 cases); index 1% high and 3% (34 cases); dielectric constant κ 3% low and 37% (76 cases); Tauc gap 13% low and 23% (31 cases, and 1 with no value). Over amorphous materials of all sorts, they were 1% high and 2% for 50 bond lengths, and 1% high and 13% for 53 coordination numbers. No formation energy or thermal conductivity was compared.", "properties": {"density": {"bar": "met", "least_change_taken_as_resolved": "12%"}, "Young's modulus": {"bar": "missed, with an error in a change of 21% (23% among films), against a bar of 11% and 64% for predicting no change", "least_change_taken_as_resolved": "26%"}, "refractive index": {"bar": "missed, with an error in a change of 4.1% among films, against a bar of 3.5% and 19% for predicting no change", "least_change_taken_as_resolved": "7%"}, "dielectric constant κ": {"bar": "missed, with an error in a change of 37% (45% among films), against a bar of 15% and 90% for predicting no change", "least_change_taken_as_resolved": "57%"}, "Tauc gap": {"bar": "missed, with an error in a change of 23%, against a bar of 9% and 39% for predicting no change", "least_change_taken_as_resolved": "26%"}, "mean bond length": {"bar": "missed, with an error in a change of 2.7% among films, against a bar of 2% and 22% for predicting no change", "least_change_taken_as_resolved": "4%"}, "mean coordination number": {"bar": "missed, with an error in a change of 13% (15% among films), against a bar of 10% and 69% for predicting no change", "least_change_taken_as_resolved": "17%"}}}, "density_g_per_cm3": {"mean": 6.983, "standard_error": 0.089, "cells": 6}, "youngs_modulus_gpa": {"mean": 119.143, "standard_error": 6.886, "cells": 6}, "refractive_index": {"mean": 2.16, "standard_error": 0.019, "cells": 4}, "static_dielectric_constant": {"mean": 22.129, "standard_error": 1.03, "cells": 4}, "tauc_gap_ev": {"mean": 4.264, "standard_error": 0.03, "cells": 4}, "mean_coordination": {"mean": 6.194, "standard_error": 0.09, "cells": 6}, "mean_bond_length_angstrom": {"mean": 2.056, "standard_error": 0.006, "cells": 6}, "formation_energy_ev_per_atom": {"mean": -3.302, "standard_error": 0.008, "cells": 6}, "reuss_lower_bound_on_youngs_modulus_gpa": 111.292, "neighbours": {"Hf": {"O": {"number": 6.569, "median_distance_angstrom": 2.115}}, "Nb": {"O": {"number": 5.738, "median_distance_angstrom": 1.974}}, "O": {"Hf": {"number": 1.618, "median_distance_angstrom": 2.115}, "Nb": {"number": 1.164, "median_distance_angstrom": 1.974}}}, "spectrum": {"note": "Near and below the gap it includes the defect states that so fast a quench leaves.", "photon_energy_ev": [3.3, 3.8, 4.3, 4.8, 5.3, 5.8, 6.3, 6.8, 7.3], "epsilon_2": [0.0, 0.0, 0.056, 0.52, 1.703, 3.199, 4.24, 4.547, 4.744]}, "notes_on_the_results": {"remarks": ["HSE06's highest filled and lowest empty levels at Γ, which may be a defect's, lie 4.15, 4.28, 4.12, 4.15 eV apart in the cells. It puts the six levels on each side of the gap 1.09 eV further apart, on average, than r²SCAN does.", "Tauc's line is fitted to the cells' mean r²SCAN spectrum of independent electrons, raised by that much, where α is 30,000 to 200,000 cm⁻¹. α first reaches 10,000 cm⁻¹ at 4.45 eV and 100,000 cm⁻¹ at 5.05 eV.", "The cells' own indices are 2.121, 2.202, 2.179, 2.135, and those cells' mean density is 7.057 g/cm³."]}, "run_times": ["melt and quench on the learned potential PET-MAD-S 1.6, 6 runs (100 atoms): 3,947 to 4,728 s each on 4 vCPUs (Intel Xeon).", "r²SCAN+rVV10 relaxation in VASP, 6 runs (100 atoms): 287 to 508 s each on 16 vCPUs (AMD EPYC, Intel Xeon).", "r²SCAN response to a field in VASP, 4 runs (100 atoms): 1,247 to 2,788 s each on 16 vCPUs (AMD EPYC, Intel Xeon).", "r²SCAN+rVV10 force constants in VASP, 4 runs (100 atoms): 535 to 1,155 s each on 16 vCPUs (AMD EPYC, Intel Xeon).", "r²SCAN+rVV10 elastic constants in VASP, 6 runs (100 atoms): 1,023 to 1,636 s each on 16 vCPUs (AMD EPYC, Intel Xeon).", "HSE06 levels in VASP, 4 runs (100 atoms): 189 to 451 s each on 16 vCPUs (AMD EPYC, Intel Xeon).", "r²SCAN optical spectrum in VASP, 4 runs (100 atoms): 554 to 690 s each on 16 vCPUs (Intel Xeon).", "r²SCAN response to a field in VASP (again, by damped steps, as the Born charges had missed their sum rule) (100 atoms): 7,608 s on 16 vCPUs (AMD EPYC)."]}